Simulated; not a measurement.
{"formula": "La2YRh4Sb3", "space_group": "P-4m2", "property": "plasma frequency and Fermi velocity", "method": {"name": "r²SCAN", "program": "The DFT code and BoltzTraP2 26.3.1", "known_error": "In our tests on 28 metals, its plasma frequencies missed the measured ones by 13% in the median and were mostly too high, most of all in the magnets Fe and FeSn, at 1.7 and 2.6 times the measured."}, "notes": ["BoltzTraP2 interpolated the bands from 243 irreducible k-points. The sums over the Fermi surface are at 300 K, without spin–orbit coupling. The plasma frequency is Drude's, unscreened. All electrons are taken to have one mean free path λ, which isn't calculated. Correlations that make electrons heavier are left out.", "These are the figures of the magnetic order that is given, and can change much with that order.", "The remaining notes are on the crystal's structure and ground state.", "The magnetic orders were compared without spin–orbit coupling, which is strong on Rh, and can change which is lowest."], "caution": "The crystal's structure or ground state is in some doubt; see the notes after the results.", "structure": {"cell": {"a": 4.472, "c": 11.174}, "sites": [["La", "2g", 0, 0.5, 0.2713], ["Y", "1a", 0, 0, 0], ["Rh", "1c", 0.5, 0.5, 0.5], ["Rh", "1d", 0, 0, 0.5], ["Rh", "2g", 0, 0.5, 0.8567], ["Sb", "1b", 0.5, 0.5, 0], ["Sb", "2g", 0, 0.5, 0.6267]], "relaxed_in": "r²SCAN", "starting_structure": "a calculated one from the Alexandria database"}, "values": {"plasma_frequency_eV": 2.65, "rms_fermi_velocity_1e5_m_per_s": 3.07, "resistivity_times_mean_free_path_1e-16_ohm_m2": 24.9, "lowest_plasma_frequency_eV": 2.55, "highest_plasma_frequency_eV": 2.7, "resistivity_times_mean_free_path_along_best_axis_1e-16_ohm_m2": 22.1, "resistivity_times_mean_free_path_along_worst_axis_1e-16_ohm_m2": 33.6, "spin_polarisation_of_current_percent": 9}, "ground_state": {"method": "r²SCAN", "program": "dft", "energy_above_hull_meV_per_atom": 29, "magnetic_order": "ferromagnetic", "kind_of_order_is_decided_in_this_method": false}, "notes_on_the_results": {"notes": ["The plasma frequency is 2.70 eV in the ab plane and 2.55 along c, with a root mean square of 2.65.", "The resistivity times λ is 22.1 × 10⁻¹⁶ Ω m² in the ab plane and 33.6 along c, with a harmonic mean of 24.9.", "The mean plasma frequency is 1.96 eV for the majority spin and 1.79 eV for the minority spin, which add in squares. In these sums the two spins have 0.45 and 0.19 states per eV and atom, with root-mean-square velocities of 2.70 and 3.81 × 10⁵ m/s. With one relaxation time, the current's spin polarisation is 9%, in favour of the majority spin.", "The remaining notes are on the crystal's structure and ground state.", "The magnetic order is undecided, since the lowest states are too close to rank with confidence. DFT often gives a metal weak moments that the real one lacks, so this one's may not be real."]}, "run_times": {"this_property": ["r²SCAN single point with band energies, 5 runs (10 atoms, 512 k-points, spin-polarised): from 32 s (bands at 105 k-points) to 2.5 min (bands at 320 k-points) on 16 vCPUs, summing to 6.2 min.", "BoltzTraP2, band interpolation and Boltzmann transport, 3 runs (10 atoms, 13 bands): from 3 s (50 irreducible k-points) to 3 s (243 irreducible k-points) on 4 vCPUs (Intel Xeon), summing to 9 s.", "Together these used 99 vCPU-minutes."]}}